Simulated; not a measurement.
{"film": "CoSi", "face": "CoSi(100)", "precursor": "CoCp2", "co_reactants": ["SiH2Cl2"], "abbreviations": {"CpH": "cyclopentadiene, C5H6", "Cp": "cyclopentadienyl, C5H5"}, "about": "A calculated cycle of thermal atomic layer deposition (ALD), in growth on one face of the film itself, so it says nothing of nucleation on another material. Its values are calculated, and use a measurement only where they say so. The precursor and the process may never have been tried, and volatility wasn't calculated. * marks an adsorbed species, (g) a gas and (s) a solid. Formulas show which atoms are joined, and no multiple bonds.", "caveat": "In rev-vdW-DF2's tests of this slab with Cl, CO and an adatom, a finer k-mesh than the energies' moved an energy of adsorption by up to 0.008 eV (0.5%), a wider cell (where the site was the same) by 0.005 eV (0.3%), and more held layers by 0.01 eV (0.7%), where the percentages are of those energies' mean size. The clean slab has no moment in rev-vdW-DF2, but r²SCAN+rVV10 has a magnetic state that is 20 meV an atom lower, which isn't used.", "series": ["Thermal ALD on CoSi(100) with SiH2Cl2, in which the metal's precursor changes", "Thermal ALD on CoSi(100) from CoCp2, in which the co-reactant changes", "Thermal ALD from CoCp2 and SiH2Cl2, in which the film or its face changes"], "conditions": "CoCp2 at 10 Pa for 2 s, then SiH2Cl2 at 100 Pa for 10 s, each followed by 5 s in vacuum.", "method": {"slab": "The slab was cut from the crystal at rev-vdW-DF2's lattice (a = 4.419 Å), and is 7.5 Å thick, with its lowest 50% of atoms held and Co and Si outermost. In rev-vdW-DF2 it had the lowest surface energy, by only 1 to 3%, of 29 endings of 6 low-index faces that aren't polar, each in its smallest cell, at chemical potentials midway between those of the film's equilibria with its two neighbouring solids.", "dft": "Plane-wave PAW DFT in our DFT code. Each adsorbed fragment and each step was calculated alone on a slab about 11 to 14 Å wide. Learned potentials proposed poses and paths, and rev-vdW-DF2 gave the structures and the adsorbates' harmonic vibrations. r²SCAN+rVV10, optB88-vdW and RPBE are single points on those. optB88-vdW is close kin to rev-vdW-DF2, so their agreement shows little. RPBE has no dispersion, and can leave a molecule unbound on those structures, which acts as a false barrier to its landing, so its kinetics means little for bulky precursors. r²SCAN+rVV10 would make this slab a magnet, so for states with a moment it ran without spin, and rev-vdW-DF2's change with spin was added. ", "network": "The steps were listed by rule: the loss of each ligand, the scissions of small fragments, chosen transfers of H and of ligands, and the ways to volatile products. A step outside that list may be faster. A metal complex or silane that any of our cycles doses is taken only in the pose in which it lands, even where a step makes it on the face. Some have a form that is lower by 0.2 to about 2 eV, so such a step can be far too slow. A larger ligand breaks down only by the one or two routes that a rough search with the learned potential PET-MAD found easiest, and takes H in one order. That choice matters: for one Ru precursor, adding other cycles' carbon fragments cut the growth 7 to 600 times, and the precursor's own deposition thousands of times.", "rates": "Harmonic transition-state theory, on the adsorbates' own modes less a saddle's lowest, with those under 50 cm⁻¹ raised to that, and ideal gases with their full entropy. There's no tunnelling, and equivalent paths count once. Diffusion and a molecule's landing in its adsorbed state are assumed to have no barrier. An atom joins or leaves a solid, with no barrier, as a bare adatom. On a flat face a lone one usually lies well above the solid, so the last ligand may leave more easily at a real step or island. A metal atom can also do so with one of the face's O, as at a kink, and in a further run with one halogen. Either can give etching, which may or may not be real. Where DFT's layers of a compound film's own elements, or of Al or Zn, gather into islands, atoms also pass straight between those and the solids, which can speed etching as well as growth, though a step's values are a lone adatom's. Other atoms first have to leave theirs.", "simulation": "Our own mean-field rate equations, with 15 sites a nm² and nothing fitted to measurements, ran from the clean face for up to 100 cycles. Residues can go on building up for thousands, so even a growth that isn't marked as still changing may later fall, or stop. By-products never return, one with a metal, Si or B but no C or H leaves no faster than its vapour pressure in that functional allows (where it isn't also a reactant, and the calculated solids and 100 Pa of O2 can make it up; RPBE's is often many powers of ten above the others', and can give false etching), and the face keeps its structure. In a cycle, residues stay on top and block the face, and a solid that their chemical potentials favour is only noted. The precursor was also run by itself, on the steps that all its cycles on this face share, and once more with its metal's carbides, nitrides, oxides and phosphides free to grow and one atomic layer of the film within reach. Any carbon of its own can also become graphite, with no barrier, in a third such run, and in no other. In those three its own O, and its N except on a nitride, are crowded as its other fragments are. No other solid has a surface of its own, so the model can miss the growth of an oxide that ends a real window. The cycles ended sooner only where they repeated exactly, or were very slow to integrate. Any others are marked as still changing if their deposit varied by over 5% plus 0.005 atoms a nm² in the last 30, unless they swing. A swing's mean can depend on the time steps. The metal and each calculated compound of the film's two elements can grow, with no barrier to nucleation or to mixing, though a bare metal atom reaches a compound only through its pure solid, and one atomic layer of the earlier film can react in each cycle, or in the whole of a reactant's run by itself. Many windows rest on that depth. Si or B that nothing takes up stays adsorbed, so its dose limits itself by assumption. Bare foreign adatoms that are under 1e-20 a site name no solid, unless the face also holds islands of them, or bare carbon chains.", "crowding": "A fragment's binding weakens as in DFT's layers of it, or of one with the same two or more atoms other than H, and steeply beyond the densest, which a small cell can make too sharp for a large ligand. Any other, and NH3, is raised by the layer's spreading pressure times its van der Waals footprint, and if it's volatile by at most its binding. Any attraction in DFT's layers is left out, unless single atoms gather into islands. A gas with a calculated vapour pressure counts as volatile above 1e-4 Pa, a sharp switch that can itself start or stop the growth. Only this cycle's own layers lend their curves, so another cycle on this face may crowd the same fragment differently. A molecule that may lie on top of the layer takes almost no room, so one that evaporates slowly can pile up past a layer. A metal complex's saddle is raised as its reactants are, and any other by the mean of its two sides. There are no hydrogen bonds between unlike species, so NH3 and H2O are hindered too much. In 5678 of our rev-vdW-DF2 calculations of a fragment or a saddle in a layer of another, made after this rule was chosen, the mean rise was 0.52 eV, and 0.80 eV by this rule, whose mean error was 0.50 eV (77% of the rises' mean size). 40% of those layers were of O, CO, Cl or F, and 75% on pure metals. A full layer can jam, since a step's products need their whole size in it, which can give a false lack of growth. Growth can be very sensitive to those sizes: making one residue 7% smaller cut one cycle's a hundredfold, and giving fragments that differ only in H their own sizes, in place of one, moved some onsets by over 200 K, in several functionals alike. The model also assumes that H crowds only H, that bare metal atoms crowd only each other, that a co-reactant's own O, N, halogen, Si, B, Al or Zn species crowd only each other (but for O beside a halide or oxide precursor), and that all the rest crowd each other. In DFT's layers those groups do crowd each other. The assumption stands in for a real layer's defects and for reactions on top of it, so the groups' amounts can add up to more than a real face holds. One further run has a single group. Where a layer was calculated in two cells, and its lone fragment binds more strongly in the wider one than in the narrower, that gain is left out, as is any smaller repulsion."}, "checks_against_measurements": ["This model missed our pass mark against published processes (70% of each outcome right, and temperatures within 50 K, better than guessing their median and 75% in order). So did an earlier version, whose cases guided its changes. It ran at its own doses, on flat faces, and is fitted to no case, but wasn't built blind to any. Growth counted, self-limited or not, at any temperature that the paper tried, unless one foreign solid stayed favoured. The figures are rev-vdW-DF2's. Its new cases are too few for a pass. Of 6 processes that grew the metal, it grew it in 3, but all of those are just old cases with one more dose. In 6 that grew an oxide or a nitride, it grew no metal, but nothing else either. For 7 precursors, its temperatures of decomposition were a mean 219 K from the published ones (42% of the absolute temperature; +162 K with its sign), or 120 K (23%; +40 K) if their carbon can become graphite, against 85 K for guessing their median. Many of the published ones are only upper bounds, and one is disputed. On the old cases, which are no test of the changes, it grew the metal in 19 of the 24 that did (RPBE in 4, and rev-vdW-DF2 in 2 if every adsorbate crowds every other), and wrongly in 3 of the 11 that didn't. It was off by 78 K (16%; +58 K) in 18 lowest reported temperatures of growth, against 47 K for guessing, and by 267 K (50%; +255 K) in 8 of decomposition, or 126 K (24%; +37 K) with graphite, against 86 K. Temperatures outside 50 to 650 °C count as those ends, and without graphite 9 of the 15 precursors didn't decompose below 650 °C. Most of the processes that grew the metal burn the ligands of Ru, Rh or Ir, and none confirms the model's growth from a chloride, or of a silicide or an aluminide.", "Against the tabulated enthalpies of 26 whole reactions of 12 precursors (halides, carbonyls and RuO₄), for each molecule of precursor, the mean absolute error was 1.57 eV (47% of the mean size) in rev-vdW-DF2, 1.59 (47%) in r²SCAN+rVV10, 1.94 (57%) in optB88-vdW and 1.76 (52%) in RPBE. Every one was too far uphill in every method, so the methods' spread doesn't show this error. VASP repeated three of them in all but RPBE, and was a further 0.05 to 0.36 eV uphill (2% to 13% of the error). In rev-vdW-DF2, 93 differences between them of over 0.3 eV (5.1 on average) were 15% off, and 95% had the right sign. So rev-vdW-DF2 missed our pass mark (0.5 eV and 15%). For 3 that burn two precursors' ligands, the mean absolute error was 5.53 eV (8.9% of the mean size) in rev-vdW-DF2, 4.46 (7.1%) in r²SCAN+rVV10, 5.67 (9.1%) in optB88-vdW and 4.88 (7.8%) in RPBE. So rev-vdW-DF2 missed our pass mark (the same).", "Against 15 barriers of small molecules on Ru, Rh, Ir and NiAl, derived from measurements (three are those of functionals that match molecular beams, one of them RPBE), the mean absolute error was 0.41 eV (46% of the mean size) in rev-vdW-DF2, 0.50 (55%) in r²SCAN+rVV10, 0.35 (39%) in optB88-vdW and 0.16 (18%) in RPBE. On average rev-vdW-DF2 put the 7 from the gas 0.56 eV (77%) too low, the 5 splittings on the surface 0.29 eV (31%) too low and the 3 recombinations 0.28 eV (22%) too high. In rev-vdW-DF2, 29 differences between them of over 0.2 eV (0.87 on average) were 58% off, and 86% had the right sign. So rev-vdW-DF2 missed our pass mark (0.2 eV and 25%, with differences under 50% off and 85% right in sign). RPBE met it. Trends between faces are barely tested. No measured case had a halogen, a precursor or a large ligand, or was on Mo or a silicide.", "Against 9 binding energies of H, O and small molecules on Ru, Rh and Ir, derived from measurements, the mean absolute error was 0.33 eV (29% of the mean size) in rev-vdW-DF2, 0.49 (43%) in r²SCAN+rVV10, 0.33 (29%) in optB88-vdW and 0.29 (25%) in RPBE. In rev-vdW-DF2, all of them were too strong. RPBE's error is mostly that of NH₃ and two alkanes, which it binds too weakly or not at all. In rev-vdW-DF2, 7 differences between them of over 0.2 eV (0.61 on average) were 25% off, and 100% had the right sign. So rev-vdW-DF2 missed our pass mark (0.2 eV and 25%, with differences under 50% off and 85% right in sign). Trends between faces are barely tested. No measured case had a halogen, a precursor or a large ligand, or was on Mo or a compound."], "this_network": {"fragments": 76, "steps": {"with a saddle": 97, "with no saddle on their lowest proposed path": 1, "with an estimated top": 2, "dropped, since a fragment of theirs falls apart by itself": 1}, "layers": 14}, "how_steps_are_given": "Each functional's list is the reaction energy and the barrier (electronic, in eV), and log10 of the rate constant per second at 200, 300 and 400 °C. All are for the bare face, and count from reactants that lie apart, so crowding changes them. A rate is the constant times each reactant's coverage, and a landing's is for one site at its dose's pressure. The bonds and the prefactor are rev-vdW-DF2's, and the prefactor goes with the electronic barrier at 300 °C. The lists of fastest steps rank only scissions, chosen transfers and desorption, and not additions or most other reverse steps, which may be faster.", "cycle": {"simulation": "rev-vdW-DF2's at 375 °C", "outcome": "self-limited growth, off the film's composition, with solid C favoured", "its last cycle's balance for each Co atom, to two figures, without traces but with side reactions, which an endless supply of gas can make huge": "CoCp2(g) + 19000 SiH2Cl2(g) → CoSi2(s) + 0.44 CpH(g) + 1.8 SiHCl3(g) + 19000 SiCl2(g) + 3.9 C2H2(g) + 19000 H2(g) + 2.2 HCl(g)", "route": "One closed route along that cycle's net flows, for one unit of CoSi2. Others run beside it, so its net reaction needn't be the balance.", "net": {"reaction": "CoCp2(g) + 10/3 SiH2Cl2(g) → CoSi2(s) + 2/3 CpH(g) + 4/3 SiHCl3(g) + 10/3 C2H2(g) + H2(g) + 8/3 HCl(g)", "electronic energy, and free energy at 200, 300 and 400 °C with each gas at 1 bar, in eV": {"rev-vdW-DF2": [6.92, 3.48, 2.83, 2.18], "r²SCAN+rVV10": [7.61, 4.18, 3.53, 2.87], "optB88-vdW": [7.09, 3.65, 3.0, 2.35], "RPBE": [6.54, 3.1, 2.45, 1.79]}, "agreement": "The functionals agree on the sign at 300 °C, where they differ by up to 1.08 eV, or 37% of its mean size.", "by_other_methods": {"about": "Enthalpy at 298 K, partly from measurement. The gases and the solid's free atoms are in each method, in Gaussians, with rev-vdW-DF2's vibrations. The atoms condense by their elements' measured enthalpies of sublimation (CRC Handbook, 2000), and a compound forms from its elements in rev-vdW-DF2. It has no spin–orbit coupling, whose lowering of a heavy atom would put deposition further downhill. No rate or simulation uses it. Against the tabulated enthalpies of 12 reductions of gaseous halides and oxides by H₂, the mean absolute error was 0.46 eV (20% of the mean size) in ωB97M-V, 0.55 (23%) in ωB97M(2) and 0.35 (15%) in CCSD(T). So ωB97M-V missed our pass mark (0.5 eV and 15%). On the 26 reactions by which the slabs' methods were checked, the mean absolute error was 0.72 eV (21% of the mean size) in ωB97M-V, 0.85 (25%) in ωB97M(2) and 0.32 (9.4%) in CCSD(T). On the 3 that burn ligands, the mean absolute error was 1.68 eV (2.7% of the mean size) in ωB97M-V, 1.68 (2.7%) in ωB97M(2) and 0.32 (2.1%) in CCSD(T) (on the 1 that gave a value). No scored case had Rh or Ir. The double hybrid ωB97M(2) can break down on Ni and Co complexes: it gives 4.0 eV for Ni(CO)4 → Ni + 4 CO, over twice CCSD(T)'s 1.9. No scored case had Co.", "enthalpy_at_25_°C_eV": {"ωB97M-V": 5.93, "ωB97M(2)": 7.43}}}, "doses": [{"dose": "CoCp2", "sum": "CoCp2(g) + Si* → CoSi(s) + 2 C2H2(g) + 2 CHCHC* + H2(g)", "steps": [{"step": "CoCp2(g) → CoCp2*", "rev-vdW-DF2": [-1.41, 0.0, 3.8, 3.7, 3.7], "r²SCAN+rVV10": [-1.33, 0.0, 3.8, 3.7, 3.7], "optB88-vdW": [-1.4, 0.0, 3.8, 3.7, 3.7], "RPBE": [-0.28, 0.0, 0.6, 0.4, 0.2]}, {"step": "CoCp2* → Co(cyclo[CCHCHCHCH])(Cp)* + H*", "rev-vdW-DF2": [-1.28, 0.2, 11.4, 11.6, 11.7], "r²SCAN+rVV10": [-1.45, 0.09, 12.6, 12.6, 12.6], "optB88-vdW": [-1.04, 0.24, 11.0, 11.2, 11.4], "RPBE": [-0.05, 0.39, 9.4, 9.9, 10.3], "bonds_at_the_saddle": "C–H 1.55 Å", "log10_prefactor": 13.3}, {"step": "Co(cyclo[CCHCHCHCH])(Cp)* → Co(Cp)* + cyclo[CCHCHCHCH]*", "rev-vdW-DF2": [-0.3, 0.86, 4.2, 5.8, 6.9], "r²SCAN+rVV10": [-0.34, 0.98, 2.9, 4.7, 6.0], "optB88-vdW": [-0.43, 0.73, 5.5, 6.9, 7.9], "RPBE": [-0.71, 0.45, 8.4, 9.3, 9.9], "bonds_at_the_saddle": "Co–C 2.55 Å", "log10_prefactor": 13.3}, {"step": "Co(Cp)* → Co(cyclo[CCHCHCHCH])* + H*", "rev-vdW-DF2": [0.63, 0.87, 4.4, 5.8, 6.8], "r²SCAN+rVV10": [0.63, 0.87, 4.5, 5.9, 6.9], "optB88-vdW": [0.67, 0.96, 3.6, 5.1, 6.2], "RPBE": [0.76, 1.04, 2.7, 4.4, 5.6], "bonds_at_the_saddle": "C–H 1.75 Å", "log10_prefactor": 13.5}, {"step": "Co(cyclo[CCHCHCHCH])* → Co* + cyclo[CCHCHCHCH]*", "note": "Its lowest proposed path had no saddle. Any further barrier is the height of a pose on that path over the lowest one.", "rev-vdW-DF2": [1.32, 2.02, -6.6, -2.8, -0.1], "r²SCAN+rVV10": [1.53, 2.31, -9.6, -5.3, -2.3], "optB88-vdW": [1.29, 1.92, -5.5, -1.9, 0.6], "RPBE": [1.28, 1.76, -3.8, -0.5, 1.9], "log10_prefactor": 15.0}, {"step": "cyclo[CCHCHCHCH]* → cyclo[CCCHCHCH]* + H*", "times": "2", "rev-vdW-DF2": [0.58, 0.73, 7.0, 8.0, 8.8], "r²SCAN+rVV10": [0.56, 0.69, 7.5, 8.4, 9.1], "optB88-vdW": [0.7, 0.89, 5.3, 6.6, 7.6], "RPBE": [0.79, 1.02, 3.9, 5.5, 6.6], "bonds_at_the_saddle": "C–H 1.80 Å", "log10_prefactor": 14.5}, {"step": "cyclo[CCCHCHCH]* → CHCHCCCH*", "times": "2", "rev-vdW-DF2": [0.08, 1.25, 0.6, 2.8, 4.4], "r²SCAN+rVV10": [0.0, 1.3, 0.1, 2.4, 4.0], "optB88-vdW": [0.1, 1.31, 0.0, 2.4, 4.0], "RPBE": [0.04, 1.34, -0.3, 2.1, 3.8], "bonds_at_the_saddle": "C–C 2.25 Å", "log10_prefactor": 13.9}, {"step": "CHCHCCCH* → CHCHC* + CHC*", "times": "2", "rev-vdW-DF2": [0.75, 1.19, 1.1, 3.3, 4.8], "r²SCAN+rVV10": [0.73, 1.21, 0.9, 3.1, 4.7], "optB88-vdW": [0.63, 1.11, 2.0, 4.0, 5.4], "RPBE": [0.61, 1.19, 1.1, 3.3, 4.8], "bonds_at_the_saddle": "C–C 2.17 Å", "log10_prefactor": 13.8}, {"step": "CHC* + H* → C2H2*", "times": "2", "rev-vdW-DF2": [-0.6, 0.18, 10.6, 10.9, 11.1], "r²SCAN+rVV10": [-0.57, 0.17, 10.8, 11.1, 11.3], "optB88-vdW": [-0.53, 0.3, 9.3, 9.9, 10.3], "RPBE": [-0.45, 0.52, 7.1, 8.0, 8.7], "bonds_at_the_saddle": "C–H 1.78 Å", "log10_prefactor": 12.5}, {"step": "C2H2* → C2H2(g)", "times": "2", "rev-vdW-DF2": [2.07, 2.07, -4.1, -0.4, 2.2], "r²SCAN+rVV10": [2.26, 2.26, -6.2, -2.1, 0.7], "optB88-vdW": [1.93, 1.93, -2.7, 0.8, 3.2], "RPBE": [1.34, 1.34, 3.7, 6.0, 7.7], "log10_prefactor": 17.8}, {"step": "2 H* → H2*", "rev-vdW-DF2": [-0.21, 0.22, 11.6, 12.0, 12.3], "r²SCAN+rVV10": [-0.26, 0.16, 12.2, 12.5, 12.7], "optB88-vdW": [-0.2, 0.26, 11.1, 11.6, 11.9], "RPBE": [-0.21, 0.26, 11.1, 11.6, 11.9], "bonds_at_the_saddle": "H–H 1.97 Å", "log10_prefactor": 13.9}, {"step": "H2* → H2(g)", "rev-vdW-DF2": [0.66, 0.66, 8.5, 9.6, 10.3], "r²SCAN+rVV10": [0.83, 0.83, 6.6, 8.0, 9.0], "optB88-vdW": [0.59, 0.59, 9.2, 10.2, 10.8], "RPBE": [0.44, 0.44, 10.8, 11.5, 11.9], "log10_prefactor": 15.3}, {"step": "Co* → Co(s)", "note": "r²SCAN+rVV10's energy is left out, since the adatom's borrowed change with spin wouldn't cancel against the solid's own. That functional's simulation still uses it.", "reaction_energy_eV": {"rev-vdW-DF2": -1.12, "optB88-vdW": -1.08, "RPBE": -0.96}}, {"step": "1/2 Co(s) + Si* → 1/2 CoSi2(s)", "times": "2", "reaction_energy_eV": {"rev-vdW-DF2": -0.59, "r²SCAN+rVV10": -0.55, "optB88-vdW": -0.58, "RPBE": -0.57}}, {"step": "CoSi2(s) → CoSi(s) + Si*", "reaction_energy_eV": {"rev-vdW-DF2": 0.09, "r²SCAN+rVV10": 0.16, "optB88-vdW": 0.17, "RPBE": 0.09}}]}, {"dose": "SiH2Cl2", "sum": "CoSi(s) + 10/3 SiH2Cl2(g) + 2 CHCHC* → CoSi2(s) + 2/3 CpH(g) + 4/3 SiHCl3(g) + 4/3 C2H2(g) + 8/3 HCl(g) + Si*", "steps": [{"step": "SiH2Cl2(g) → SiH2Cl2*", "times": "10/3", "rev-vdW-DF2": [-1.66, 0.0, 4.9, 4.9, 4.8], "r²SCAN+rVV10": [-1.88, 0.0, 4.9, 4.9, 4.8], "optB88-vdW": [-1.6, 0.0, 4.9, 4.9, 4.8], "RPBE": [-0.72, 0.0, 4.9, 4.9, 4.8]}, {"step": "SiH2Cl2* → SiHCl2* + H*", "times": "10/3", "rev-vdW-DF2": [-0.08, 0.3, 10.6, 11.1, 11.4], "r²SCAN+rVV10": [-0.15, 0.34, 10.2, 10.8, 11.2], "optB88-vdW": [0.06, 0.33, 10.3, 10.8, 11.2], "RPBE": [0.02, 0.32, 10.4, 10.9, 11.3], "bonds_at_the_saddle": "Si–H 2.65 Å", "log10_prefactor": 13.7}, {"step": "SiHCl2* → SiHCl* + Cl*", "times": "2", "rev-vdW-DF2": [0.13, 0.19, 10.7, 11.1, 11.3], "r²SCAN+rVV10": [0.16, 0.19, 10.8, 11.1, 11.4], "optB88-vdW": [0.11, 0.2, 10.7, 11.0, 11.3], "RPBE": [0.15, 0.2, 10.7, 11.0, 11.3], "bonds_at_the_saddle": "Si–Cl 2.82 Å", "log10_prefactor": 12.8}, {"step": "SiHCl2* → SiCl2* + H*", "times": "4/3", "rev-vdW-DF2": [0.27, 0.27, 10.7, 11.2, 11.6], "r²SCAN+rVV10": [0.32, 0.32, 10.1, 10.7, 11.2], "optB88-vdW": [0.25, 0.25, 10.8, 11.3, 11.7], "RPBE": [0.26, 0.26, 10.8, 11.3, 11.7], "bonds_at_the_saddle": "Si–H 2.22 Å", "log10_prefactor": 13.6}, {"step": "SiCl2* + Cl* → SiCl3*", "times": "4/3", "rev-vdW-DF2": [-0.05, 0.07, 12.1, 12.2, 12.3], "r²SCAN+rVV10": [0.08, 0.17, 11.0, 11.3, 11.5], "optB88-vdW": [-0.19, 0.0, 13.0, 13.1, 13.1], "RPBE": [-0.22, 0.0, 13.0, 13.1, 13.1], "bonds_at_the_saddle": "Cl–Si 2.69 Å", "log10_prefactor": 12.8}, {"step": "CHCHC* → CHC* + CH*", "times": "4/3", "rev-vdW-DF2": [0.82, 1.8, -5.2, -1.9, 0.4], "r²SCAN+rVV10": [0.73, 1.83, -5.5, -2.2, 0.2], "optB88-vdW": [0.71, 1.74, -4.5, -1.4, 0.9], "RPBE": [0.78, 1.8, -5.1, -1.9, 0.4], "bonds_at_the_saddle": "C–C 1.90 Å", "log10_prefactor": 13.9}, {"step": "CHCHC* + CH* → CHCHCHC*", "times": "2/3", "rev-vdW-DF2": [-0.61, 0.88, 3.7, 5.3, 6.5], "r²SCAN+rVV10": [-0.52, 1.01, 2.3, 4.2, 5.5], "optB88-vdW": [-0.63, 0.82, 4.3, 5.9, 6.9], "RPBE": [-0.5, 0.95, 2.9, 4.7, 6.0], "bonds_at_the_saddle": "C–C 2.04 Å", "log10_prefactor": 13.1}, {"step": "CHCHCHC* + CH* → CHCHCHCCH*", "times": "2/3", "rev-vdW-DF2": [0.15, 1.43, -1.4, 1.3, 3.2], "r²SCAN+rVV10": [0.32, 1.68, -4.0, -0.9, 1.3], "optB88-vdW": [0.19, 1.47, -1.7, 1.0, 2.9], "RPBE": [0.05, 1.24, 0.7, 3.0, 4.6], "bonds_at_the_saddle": "C–C 2.10 Å", "log10_prefactor": 13.9}, {"step": "SiHCl* → SiCl* + H*", "times": "2", "rev-vdW-DF2": [0.07, 0.26, 10.9, 11.3, 11.6], "r²SCAN+rVV10": [0.17, 0.22, 11.2, 11.6, 11.9], "optB88-vdW": [0.08, 0.28, 10.7, 11.2, 11.5], "RPBE": [0.1, 0.15, 12.0, 12.3, 12.5], "bonds_at_the_saddle": "Si–H 2.40 Å", "log10_prefactor": 13.6}, {"step": "CHCHCHCCH* + H* → CHCHCHCHCH*", "times": "2/3", "rev-vdW-DF2": [-0.5, 0.33, 9.7, 10.4, 10.9], "r²SCAN+rVV10": [-0.44, 0.45, 8.4, 9.3, 10.0], "optB88-vdW": [-0.64, 0.27, 10.4, 10.9, 11.3], "RPBE": [-0.82, 0.14, 11.8, 12.1, 12.3], "bonds_at_the_saddle": "C–H 1.64 Å", "log10_prefactor": 13.3}, {"step": "CHCHCHCHCH* → (Cp)*", "times": "2/3", "rev-vdW-DF2": [-0.24, 0.84, 4.6, 6.1, 7.2], "r²SCAN+rVV10": [-0.14, 0.94, 3.5, 5.2, 6.4], "optB88-vdW": [-0.25, 0.84, 4.6, 6.1, 7.2], "RPBE": [-0.38, 0.77, 5.3, 6.7, 7.7], "bonds_at_the_saddle": "C–C 2.30 Å", "log10_prefactor": 13.5}, {"step": "(Cp)* + H* → CpH*", "times": "2/3", "rev-vdW-DF2": [-0.14, 0.53, 7.3, 8.3, 9.0], "r²SCAN+rVV10": [-0.14, 0.51, 7.5, 8.5, 9.2], "optB88-vdW": [-0.1, 0.58, 6.8, 7.9, 8.7], "RPBE": [-0.08, 0.54, 7.3, 8.3, 9.0], "bonds_at_the_saddle": "C–H 1.67 Å", "log10_prefactor": 13.0}, {"step": "CpH* → CpH(g)", "times": "2/3", "rev-vdW-DF2": [1.57, 1.57, 2.5, 5.3, 7.2], "r²SCAN+rVV10": [1.76, 1.76, 0.5, 3.6, 5.7], "optB88-vdW": [1.49, 1.49, 3.4, 6.0, 7.8], "RPBE": [0.34, 0.34, 13.0, 13.1, 13.1], "log10_prefactor": 19.1}, {"step": "SiCl3* + H* → SiHCl3*", "times": "4/3", "note": "In DFT further bonds parted beyond its top.", "rev-vdW-DF2": [7.7, 8.7, 9.3], "r²SCAN+rVV10": [0.49, 0.49, 7.4, 8.4, 9.2], "optB88-vdW": [0.45, 0.6, 6.5, 7.6, 8.4], "RPBE": [0.65, 0.68, 5.5, 6.8, 7.7], "bonds_at_the_saddle": "Si–H 2.49 Å", "log10_prefactor": 12.8}, {"step": "SiHCl3* → SiHCl3(g)", "times": "4/3", "rev-vdW-DF2": [4.6, 6.6, 8.0], "r²SCAN+rVV10": [1.27, 1.27, 3.8, 6.0, 7.5], "optB88-vdW": [1.19, 1.19, 4.6, 6.6, 8.0], "RPBE": [-0.01, 0.0, 13.0, 13.1, 13.1], "log10_prefactor": 17.1}, {"step": "CHC* + H* → C2H2*", "times": "4/3", "values": "as above"}, {"step": "C2H2* → C2H2(g)", "times": "4/3", "values": "as above"}, {"step": "SiCl* + H* → HCl* + Si*", "times": "8/3", "rev-vdW-DF2": [0.96, 1.04, 2.7, 4.5, 5.8], "r²SCAN+rVV10": [0.96, 1.12, 1.8, 3.8, 5.2], "optB88-vdW": [0.97, 1.07, 2.3, 4.2, 5.6], "RPBE": [0.86, 1.06, 2.5, 4.4, 5.7], "bonds_at_the_saddle": "Si–Cl 3.53 Å, Cl–H 1.52 Å", "log10_prefactor": 13.7}, {"step": "CoSi(s) + Si* → CoSi2(s)", "reaction_energy_eV": {"rev-vdW-DF2": -0.09, "r²SCAN+rVV10": -0.16, "optB88-vdW": -0.17, "RPBE": -0.09}}, {"step": "HCl* → HCl(g)", "times": "8/3", "rev-vdW-DF2": [10.0, 10.7, 11.2], "r²SCAN+rVV10": [0.57, 0.57, 8.9, 9.8, 10.4], "optB88-vdW": [10.0, 10.7, 11.2], "RPBE": [0.04, 0.04, 13.0, 13.1, 13.1], "log10_prefactor": 14.8}, {"step": "Cl* + Si* → SiCl*", "times": "2/3", "rev-vdW-DF2": [-0.03, 0.06, 11.9, 12.1, 12.1], "r²SCAN+rVV10": [0.03, 0.13, 11.2, 11.4, 11.6], "optB88-vdW": [-0.04, 0.05, 12.0, 12.1, 12.2], "RPBE": [0.03, 0.12, 11.3, 11.5, 11.7], "bonds_at_the_saddle": "Si–Cl 3.07 Å", "log10_prefactor": 12.6}]}]}, "competing_reactions": {"fastest_steps_of_each_reactant_and_ligand": {"CoCp2*": [{"step": "CoCp2* → Co(cyclo[CCHCHCHCH])(Cp)* + H*", "values": "as above"}, {"step": "CoCp2* → CoCp2(g)", "rev-vdW-DF2": [1.41, 1.41, 4.1, 6.5, 8.2], "r²SCAN+rVV10": [1.33, 1.33, 4.9, 7.2, 8.7], "optB88-vdW": [1.4, 1.4, 4.2, 6.5, 8.2], "RPBE": [0.28, 0.28, 13.0, 13.1, 13.1], "log10_prefactor": 18.9}, {"step": "CoCp2* → Co(Cp)* + (Cp)*", "note": "Its top isn't a converged saddle, but is held where a learned potential's was.", "rev-vdW-DF2": [-1.9, 1.27, 0.0, 2.3, 3.9], "r²SCAN+rVV10": [-2.03, 1.4, -1.3, 3.0], "optB88-vdW": [-1.87, 1.21, 0.8, 2.9, 4.4], "RPBE": [-1.21, 1.55, -2.9, -0.1, 1.9], "log10_prefactor": 13.5}], "SiH2Cl2*": [{"step": "SiH2Cl2* → SiHCl2* + H*", "values": "as above"}, {"step": "SiH2Cl2* → SiH2Cl* + Cl*", "rev-vdW-DF2": [-0.2, 0.42, 8.5, 9.3, 9.9], "r²SCAN+rVV10": [-0.28, 8.1, 9.0, 9.6], "optB88-vdW": [-0.08, 0.41, 8.7, 9.4, 10.0], "RPBE": [-0.05, 0.38, 9.0, 9.7, 10.2], "bonds_at_the_saddle": "Si–Cl 2.92 Å", "log10_prefactor": 13.0}, {"step": "SiH2Cl2* → SiH2Cl2(g)", "rev-vdW-DF2": [1.66, 1.66, -0.3, 2.7, 4.7], "r²SCAN+rVV10": [1.88, 1.88, -2.5, 0.8, 3.2], "optB88-vdW": [1.6, 1.6, 0.4, 3.2, 5.2], "RPBE": [0.72, 0.72, 9.8, 11.0, 11.8], "log10_prefactor": 17.3}], "(Cp)*": [{"step": "(Cp)* → cyclo[CCHCHCHCH]* + H*", "rev-vdW-DF2": [0.32, 1.12, 2.5, 4.3, 5.6], "r²SCAN+rVV10": [0.24, 1.03, 3.4, 5.1, 6.2], "optB88-vdW": [0.4, 1.32, 0.3, 2.5, 4.0], "RPBE": [0.44, 1.47, 3.0], "bonds_at_the_saddle": "C–H 1.81 Å", "log10_prefactor": 14.1}, {"step": "(Cp)* → CHCHCHCHCH*", "rev-vdW-DF2": [0.24, 1.07, 2.2, 4.1, 5.4], "r²SCAN+rVV10": [0.14, 1.08, 2.1, 4.0, 5.4], "optB88-vdW": [0.25, 1.09, 2.0, 3.9, 5.3], "RPBE": [0.38, 1.15, 1.4, 3.4, 4.8], "bonds_at_the_saddle": "C–C 2.30 Å", "log10_prefactor": 13.5}]}, "the_precursor_alone": {"about": "One dose and purge of the precursor on the clean face at 400 °C, in rev-vdW-DF2's simulation.", "gases_given_off_less_taken_up_per_nm2": {"H2(g)": 4.0, "CoCp2(g)": -1.8, "C2H2(g)": 1.1}, "left_on_each_nm2": {"CHCHC*": 2.5, "C2*": 1.8, "cyclo[CCCHCHCH]*": 0.45, "CHCHCCCH*": 0.39, "CHCHCHC*": 0.16}, "one_of_its_routes": "CoSi(s) + CoCp2(g) → Co2Si(s) + 2 cyclo[CCCHCHCH]* + 2 H2(g)", "steps": [{"step": "CoCp2(g) → CoCp2*", "values": "as above"}, {"step": "CoCp2* → Co(cyclo[CCHCHCHCH])(Cp)* + H*", "values": "as above"}, {"step": "Co(cyclo[CCHCHCHCH])(Cp)* → Co(Cp)* + cyclo[CCHCHCHCH]*", "values": "as above"}, {"step": "Co(Cp)* → Co(cyclo[CCHCHCHCH])* + H*", "values": "as above"}, {"step": "Co(cyclo[CCHCHCHCH])* → Co* + cyclo[CCHCHCHCH]*", "values": "as above"}, {"step": "cyclo[CCHCHCHCH]* → cyclo[CCCHCHCH]* + H*", "times": "2", "values": "as above"}, {"step": "2 H* → H2*", "times": "2", "values": "as above"}, {"step": "H2* → H2(g)", "times": "2", "values": "as above"}, {"step": "Co* → Co(s)", "values": "as above"}, {"step": "2 CoSi(s) → Co2Si(s) + Si*", "reaction_energy_eV": {"rev-vdW-DF2": 0.94, "r²SCAN+rVV10": 0.9, "optB88-vdW": 0.84, "RPBE": 0.96}}, {"step": "Co(s) + Si* → CoSi(s)", "reaction_energy_eV": {"rev-vdW-DF2": -1.09, "r²SCAN+rVV10": -0.94, "optB88-vdW": -1.0, "RPBE": -1.05}}]}, "by_thermodynamics": {"about": "Each reactant's most favourable overall reaction by itself or with the film, whatever its rate, among the calculated solids and this network's gases, by rev-vdW-DF2's free energy at 300 °C.", "CoCp2": {"reaction": "CoSi(s) + CoCp2(g) → Co2Si(s) + 15/2 C(s) + 5/2 CH4(g)", "electronic energy, and free energy at 200, 300 and 400 °C with each gas at 1 bar, in eV": {"rev-vdW-DF2": [-5.13, -5.8, -5.93, -6.04], "r²SCAN+rVV10": [-5.13, -5.8, -5.93, -6.04], "optB88-vdW": [-5.28, -5.94, -6.07, -6.19], "RPBE": [-4.04, -4.71, -4.84, -4.95]}, "agreement": "The functionals agree on the sign at 300 °C, where they differ by up to 1.23 eV, or 22% of its mean size."}, "SiH2Cl2": {"reaction": "1/2 CoSi(s) + SiH2Cl2(g) → 1/2 CoSi2(s) + 1/2 SiCl4(g) + H2(g)", "electronic energy, and free energy at 200, 300 and 400 °C with each gas at 1 bar, in eV": {"rev-vdW-DF2": [-0.19, -0.37, -0.4, -0.44], "r²SCAN+rVV10": [-0.21, -0.4, -0.43], "optB88-vdW": [-0.14, -0.33, -0.36, -0.39], "RPBE": [-0.03, -0.21, -0.24, -0.27]}}}, "decomposition_in_the_gas": {"method": "Single points in Gaussian bases in our DFT code, on PBE0-D3(BJ) structures, for the single steps that a search with the learned potential OrbMol-v2 found likeliest. Saddles have transition-state theory's rates, and bonds that break without one a ceiling, from rejoining at every collision. The rates are for 10 Pa of the vapour in 100 Pa of N2, and are forward ones alone, so less is lost where the products rejoin. Surfaces, chains and routes of several steps aren't counted, and can be far faster. Against 5 measured rates of silanes' and aluminium alkyls' eliminations at high pressure, the rates were off by a mean factor of 18.1 in ωB97M-V, 19.8 in PBE0-D3(BJ) and 86.0 in r²SCAN-D4. As free-energy barriers, in ωB97M-V, 8 differences between them of over 0.2 eV (0.68 on average) were 29% off, and 100% had the right sign. So ωB97M-V missed our pass mark (tenfold, with differences under 50% off and 85% right in sign). No transition metal's rate was checked, nor the slowing at low pressure. These rates aren't in the simulation.", "CoCp2": {"fastest_at_400_°C": "CoCp2 → CoCp + Cp", "doubts": ["Some of these results are doubtful; see the notes after them."], "log10 of a ceiling on the calculated channels' forward rate per second at 200, 300 and 400 °C": {"ωB97M-V": [-18.3, -11.6, -6.9], "PBE0-D3(BJ)": [-18.1, -11.4, -6.7], "r²SCAN-D4": [-22.8, -15.3, -10.0], "ωB97M(2)": [-30.3, -21.5, -15.3], "CCSD(T)": [-26.1, -18.1, -12.4]}, "notes_on_the_results": {"doubts": ["ωB97M-V's energy of CoCp2 → CoCp + Cp is 71 kJ/mol below CCSD(T)'s 435 (both electronic), so the main value is unsure.", "The energy of CoCp2 → CoCp + Cp by ωB97M(2) lies 68 kJ/mol outside the other functionals' 361 to 404 (all electronic). Either side may be wrong."]}}, "SiH2Cl2": {"fastest_at_400_°C": "SiH2Cl2 → SiHCl + HCl", "log10 of the calculated channels' forward rate per second at 200, 300 and 400 °C": {"ωB97M-V": [-18.9, -13.3, -9.4], "PBE0-D3(BJ)": [-17.4, -12.1, -8.4], "r²SCAN-D4": [-18.2, -12.7, -8.9], "ωB97M(2)": [-19.7, -14.0, -10.0], "CCSD(T)": [-19.3, -13.6, -9.7]}}}}, "simulated_growth": {"about": "Simulated every 25 °C. Growth is the metal's atoms a nm² in the last cycle, and counts from 0.15. It's unlimited, as in chemical vapour deposition, if it's over 30 or if a dose of the precursor by itself still deposits over a quarter as much after 200 to 1,900 s of it, on the shared steps, which lack any traps or routes that this cycle's add. That deposit may then still be changing, by tenfold or more. What one reactant deposits otherwise is named at about that share, and etching is a net loss of the metal. Such rates assume an endless supply of gas. Self-limited growth needn't be saturated, since the cycle may clear the residues that stop a reactant by itself. A window is where growth is self-limited, the metal's share of the deposit is within 9 at.% of the film's, the precursor doesn't go on depositing with its residues, and no foreign solid is named. One is named only if it's favoured at the end of every dose (in unlimited growth, of the precursor's), among the elements and the incomplete set of compounds, nearly all binary, that were calculated. The face also has to hold over one atom a nm² of each of its foreign elements, even if only in whole ligands, so a solid may be favoured within a window too. Of several, the one that gains most for each of its atoms is named, though another may be more stable. Where the cycles swing, and no solid passes that test in all of them, one that passes it in over half of them is named. All four functionals put every checked deposition from a halide, a carbonyl or RuO4 too far uphill, by about half of its enthalpy's mean size, so a lack of growth, or etching, may be false even where they agree.", "doubt": "Any metal from the precursor by itself grows at this compound face's rates, though it would soon cover the face, so such growth may be false. The precursor's carbon has no sink in the model's main runs, so any that stays shuts the face, and limits the growth by assumption. A lack of deposition by the precursor alone, or a window's upper end, is therefore no sign that it's stable. In the other limit, if its carbon can also become graphite with no barrier, which may be too easy, the precursor alone first goes on depositing at 400 °C in rev-vdW-DF2. Only bare C atoms and chains become graphite, so any other fragments can jam the face, and delay that by over 100 K. ", "rev-vdW-DF2": {"outcomes": {"50 °C": "no growth of CoSi", "75 °C": "no growth of CoSi, with solid SiC favoured", "100 to 325 °C": "no growth of CoSi, with solid C favoured", "350 to 650 °C": "self-limited growth, off the film's composition, with solid C favoured"}, "°C": [100, 150, 200, 250, 300, 350, 400], "Co in a cycle": [0, 0, 0, 0, 0.035, 0.2], "Si in a cycle": [0, 0, 0, 0, 0.07, 0.4, 0.93], "Co from the precursor alone, with no sink for its carbon": [0, 0, 0, 0, 0.014, 0, 0], "Co from the precursor alone, if its residues can form solids, and its carbon graphite, with no barrier": [0, 0, 0, 0, 0.018, 0, 2.2], "C left in broken ligands by its first dose": [9.6, 10, 17, 17, 16, 16], "at_325_°C_where_the_cycles_give_no_growth": {"left_on_each_nm2": {"CHCHCHC*": 0.77, "cyclo[CCCHCHCH]*": 0.71, "CHCHCCCH*": 0.55}, "most_limiting_step": "Co(cyclo[CCHCHCHCH])* → Co* + cyclo[CCHCHCHCH]*, in the dose and purge of CoCp2. Its barrier on the bare face is 2.02 eV. Made ten times faster both ways, it raises the growth a few cycles later from 0.078 to 0.15, the most of 22 tried that pile up no residue. Over the last 20 of 200 more cycles the mean growth is 0.15 with that haste, and 0.078 without. It makes a bare adatom, which real growth may not need."}}, "r²SCAN+rVV10": {"outcomes": {"50 °C": "no growth of CoSi", "75 to 125 °C": "no growth of CoSi, with solid SiC favoured", "150 to 400 °C": "no growth of CoSi, with solid C favoured", "425 to 650 °C": "self-limited growth, off the film's composition, with solid C favoured"}, "°C": [100, 150, 200, 250, 300, 350, 400], "Co in a cycle": [0, 0, 0, 0, 0, 0.0077], "Si in a cycle": [0, 0, 0, 0, 0], "Co from the precursor alone, with no sink for its carbon": [0, 0, 0, 0, 0, 0, 0.021], "Co from the precursor alone, if its residues can form solids, and its carbon graphite, with no barrier": [0, 0, 0, 0, 0, 0, 0.018], "still_changing_in_the_last_cycle": "375 °C", "C left in broken ligands by its first dose": [9.5, 9.5, 11, 15, 16, 16, 16], "at_400_°C_where_the_cycles_give_no_growth": {"most_limiting_step": "Co(cyclo[CCHCHCHCH])* → Co* + cyclo[CCHCHCHCH]*, in the dose and purge of SiH2Cl2. Its barrier on the bare face is 2.31 eV. Made ten times faster both ways, it raises the growth a few cycles later from 0.062 to 0.11, the most of 28 tried that pile up no residue. Over the last 20 of 200 more cycles the mean growth is 0.13 with that haste, and 0.06 without. It makes a bare adatom, which real growth may not need."}}, "optB88-vdW": {"outcomes": {"50 °C": "no growth of CoSi", "75 to 100 °C": "no growth of CoSi, with solid SiC favoured", "125 to 225 °C": "no growth of CoSi, with solid C favoured", "250 °C": "no growth of CoSi, with solid SiC favoured", "275 °C": "no growth of CoSi, with solid C favoured", "300 to 475 °C": "self-limited growth, off the film's composition, with solid C favoured", "500 to 650 °C": "self-limited growth, off the film's composition"}, "°C": [100, 150, 200, 250, 300, 350, 400], "Co in a cycle": [0, 0, 0, 0.0079, 0.19, 0.95, 1.6], "Si in a cycle": [0, 0, 0, 0.016, 0.37, 1.9, 3.3], "Co from the precursor alone, with no sink for its carbon": [0, 0, 0, 0, 0.019, 0, 0.022], "Co from the precursor alone, if its residues can form solids, and its carbon graphite, with no barrier": [0, 0, 0, 0, 0.024, 0, 2.7], "C left in broken ligands by its first dose": [9.3, 8.7, 12, 16, 16, 16, 16], "at_275_°C_where_the_cycles_give_no_growth": {"left_on_each_nm2": {"CHCHCHC*": 1.6, "Co(cyclo[CCHCHCHCH])*": 1.3, "CHCHC*": 0.21}, "most_limiting_step": "Co(cyclo[CCHCHCHCH])* → Co* + cyclo[CCHCHCHCH]*, in the dose and purge of CoCp2. Its barrier on the bare face is 1.92 eV. Made ten times faster both ways, it raises the growth a few cycles later from 0.04 to 0.19, the most of 21 tried that pile up no residue. Over the last 20 of 200 more cycles the mean growth is 0.1 with that haste, and 0.034 without. It makes a bare adatom, which real growth may not need."}}, "RPBE": {"outcomes": {"50 °C": "no growth of CoSi", "75 to 275 °C": "no growth of CoSi, with solid C favoured", "300 to 650 °C": "no growth of CoSi"}, "°C": [100, 150, 200, 250, 300, 350, 400], "Co in a cycle": [0, 0, 0, 0.018, 0.039, 0.054, 0.066], "Si in a cycle": [0, 0, 0, 0.035, 0.077, 0.11, 0.13], "Co from the precursor alone, with no sink for its carbon": [0, 0, 0, 0.0069, 0.0078, 0.009, 0.0097], "Co from the precursor alone, if its residues can form solids, and its carbon graphite, with no barrier": [0, 0, 0, 0.018, 0.053, 0.069], "C left in broken ligands by its first dose": [0.073, 0.23, 0.34, 0.44, 0.55], "at_400_°C_where_the_cycles_give_no_growth": {"most_limiting_step": "CoCp2* → Co(cyclo[CCHCHCHCH])(Cp)* + H*, in the dose and purge of CoCp2. Its barrier on the bare face is 0.39 eV. Made ten times faster both ways, it raises the growth a few cycles later from 0.066 to 0.35, the most of 24 tried that pile up no residue. Over the last 20 of 200 more cycles the mean growth is 0.35 with that haste, and 0.066 without."}}, "rev-vdW-DF2, if every adsorbate crowds every other": {"50 to 175 °C": "no growth of CoSi", "200 to 275 °C": "no growth of CoSi, with solid C favoured", "300 °C": "no growth of CoSi, with solid SiC favoured", "325 to 400 °C": "no growth of CoSi, with solid C favoured", "425 °C": "no growth of CoSi", "450 to 650 °C": "no growth of CoSi; the precursor by itself deposits more if its residues can form Co3C (which is unstable to its elements at 300 °C, and so stands for an impure film)"}, "rev-vdW-DF2, if a metal atom can join or leave the film with one halogen, as at a kink": {"50 °C": "no growth of CoSi", "75 °C": "no growth of CoSi, with solid SiC favoured", "100 to 325 °C": "no growth of CoSi, with solid C favoured", "350 to 650 °C": "self-limited growth, off the film's composition, with solid C favoured"}}, "one_simulated_cycle": {"about": "Cycle 13 of rev-vdW-DF2's simulation at 375 °C, on each nm². Only the largest amounts are given.", "doses": [{"dose": "CoCp2", "gases_given_off_less_taken_up": {"H2(g)": 0.64, "C2H2(g)": 0.62, "CoCp2(g)": -0.43}, "left_after_its_purge": {"Si*": 13, "C2*": 2.3, "CHCHCHC*": 0.68, "CHCHCCCH*": 0.39}, "change_in_solids": {"CoSi(s)": 0.41, "CoSi2(s)": -0.091}}, {"dose": "SiH2Cl2", "gases_given_off_less_taken_up": {"SiH2Cl2(g)": -7500, "SiCl2(g)": 7500, "H2(g)": 7500, "C2H2(g)": 0.89, "HCl(g)": 0.84, "SiHCl3(g)": 0.71, "CpH(g)": 0.17}, "left_after_its_purge": {"Si*": 13, "C2*": 2.0, "CHCHCHC*": 0.66, "cyclo[CCCHCHCH]*": 0.54, "CHCHCCCH*": 0.45, "CHCHC*": 0.31}, "change_in_solids": {"CoSi2(s)": 0.48, "CoSi(s)": -0.41}}]}, "simulated_window_up_to_400_°C": {"rev-vdW-DF2": "none", "r²SCAN+rVV10": "none", "optB88-vdW": "none", "RPBE": "none", "agreement": "No functional has one.", "rev-vdW-DF2, if every adsorbate crowds every other": "none", "rev-vdW-DF2, if a metal atom can join or leave the film with one halogen, as at a kink": "none", "self-limited growth, without the window's other conditions": {"rev-vdW-DF2": "350 to 400 °C", "r²SCAN+rVV10": "none", "optB88-vdW": "300 to 400 °C", "RPBE": "none"}}}